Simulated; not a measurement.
{"series": "N2H4* → 2 NH2* on Ru(10-15)", "what_changes": "the layer that covers the face", "about": "These values are gathered from the members' own records, and the series may have further members that aren't given here. A pair of members is compared in the methods that have both. The methods disagree on it if two put it in opposite orders, each by more than any stated margin, and it's otherwise too close to tell if one is within that margin. Signs are counted likewise. A percentage is null where the mean size is within the margin. Agreement between methods doesn't show that they're right.", "quantities": [{"quantity": "the top above the free molecule, in eV", "methods_and_checks": ["Plane-wave PAW DFT. rev-vdW-DF2 made the structures and vibrations, from starts that learned potentials proposed, and r²SCAN+rVV10, optB88-vdW and RPBE are single points on those structures. optB88-vdW is close kin to rev-vdW-DF2, so their agreement shows little. RPBE has no dispersion, so it binds large fragments too weakly, to the slab and to each other. A star marks what is adsorbed. Energies are electronic, with no zero-point energy unless they say so. PET-MAD ran with D3 dispersion. A covered cell keeps its whole layer, and no barrier to getting through that is counted. Against 15 barriers of small molecules on Ru, Rh, Ir and NiAl, derived from measurements (three are those of functionals that match molecular beams, one of them RPBE), the mean absolute error was 0.41 eV (46% of the mean size) in rev-vdW-DF2, 0.50 (55%) in r²SCAN+rVV10, 0.35 (39%) in optB88-vdW and 0.16 (18%) in RPBE. On average rev-vdW-DF2 put the 7 from the gas 0.56 eV (77%) too low, the 5 splittings on the surface 0.29 eV (31%) too low and the 3 recombinations 0.28 eV (22%) too high. In rev-vdW-DF2, 29 differences between them of over 0.2 eV (0.87 on average) were 58% off, and 86% had the right sign. So rev-vdW-DF2 missed our pass mark (0.2 eV and 25%, with differences under 50% off and 85% right in sign). RPBE met it. Trends between faces are barely tested. No measured case had a halogen, a precursor or a large ligand, or was on Mo or a silicide. That check is of clean faces. Among spectators only two values were checked, water's binding among O on Ru and CO's barrier to burning among O on Rh (with 0.44 of a layer, against the measured 0.5), and the mean absolute error was 0.18 eV (20% of the mean size) in rev-vdW-DF2, 0.33 (37%) in r²SCAN+rVV10, 0.18 (21%) in optB88-vdW and 0.27 (30%) in RPBE. These are too few for a pass."], "members": [{"member": "none", "rev-vdW-DF2": -1.74, "r²SCAN+rVV10": -1.85, "optB88-vdW": -1.74, "RPBE": -0.92}, {"member": "cymene*, 1 in the cell, or 0.6 a nm² (cymene is p-cymene, C10H14)", "note": "Its own record lists doubts.", "rev-vdW-DF2": -1.42, "r²SCAN+rVV10": -1.48, "optB88-vdW": -1.47, "RPBE": -0.53}, {"member": "chd*, 2 in the cell, or 1.2 a nm² (chd is 1,3-cyclohexadiene, C6H8)", "note": "Its own record lists doubts.", "rev-vdW-DF2": -1.4, "r²SCAN+rVV10": -1.47, "optB88-vdW": -1.42, "RPBE": -0.6}, {"member": "dmbd*, 2 in the cell, or 1.2 a nm² (dmbd is 2,3-dimethylbutadiene, C6H10)", "note": "Its own record lists doubts.", "rev-vdW-DF2": -1.44, "r²SCAN+rVV10": -1.51, "optB88-vdW": -1.46, "RPBE": -0.54}, {"member": "dmpd*, 2 in the cell, or 1.2 a nm² (dmpd is 2,4-dimethylpentadienyl, C7H11)", "note": "Its own record lists doubts.", "rev-vdW-DF2": -1.25, "r²SCAN+rVV10": -1.28, "optB88-vdW": -1.35, "RPBE": -0.4}, {"member": "(Cp)*, 3 in the cell, or 1.8 a nm² (Cp is cyclopentadienyl, C5H5)", "note": "Its own record lists doubts.", "rev-vdW-DF2": -1.51, "r²SCAN+rVV10": -1.61, "optB88-vdW": -1.47, "RPBE": -0.44}, {"member": "(EtCp)*, 3 in the cell, or 1.8 a nm² (EtCp is ethylcyclopentadienyl, C7H9)", "note": "Its own record lists doubts.", "rev-vdW-DF2": -1.27, "r²SCAN+rVV10": -1.35, "optB88-vdW": -1.27, "RPBE": -0.35}, {"member": "PhEt*, 3 in the cell, or 1.8 a nm² (PhEt is ethylbenzene, C8H10)", "note": "Its own record lists doubts.", "rev-vdW-DF2": -1.09, "r²SCAN+rVV10": -1.17, "optB88-vdW": -1.12, "RPBE": -0.08}, {"member": "acac*, 3 in the cell, or 1.8 a nm² (acac is acetylacetonate, C5H7O2)", "note": "Its own record lists doubts.", "rev-vdW-DF2": -2.13, "r²SCAN+rVV10": -2.28, "optB88-vdW": -2.07, "RPBE": -0.87}, {"member": "tmm*, 3 in the cell, or 2.2 a nm² (tmm is trimethylenemethane, C4H6)", "note": "Its own record lists doubts. ", "r²SCAN+rVV10": -1.4, "optB88-vdW": -1.37, "RPBE": -0.49}, {"member": "Me-amd*, 4 in the cell, or 2.4 a nm² (Me-amd is N,N'-dimethylacetamidinate, C4H9N2)", "note": "Its own record lists doubts.", "rev-vdW-DF2": -1.1, "r²SCAN+rVV10": -1.18, "optB88-vdW": -1.15, "RPBE": 0.11}, {"member": "C2H5*, 8 in the cell, or 5.9 a nm²", "note": "Its own record lists doubts. ", "rev-vdW-DF2": -0.31, "r²SCAN+rVV10": -0.32, "optB88-vdW": -0.49, "RPBE": 0.91}, {"member": "NH*, 12 in the cell, or 8.9 a nm²", "note": "Its own record lists doubts. ", "rev-vdW-DF2": -0.47, "r²SCAN+rVV10": -0.56, "optB88-vdW": -0.43, "RPBE": 0.98}, {"member": "O*, 12 in the cell, or 8.9 a nm²", "note": "Its own record lists doubts. ", "rev-vdW-DF2": -1.27, "r²SCAN+rVV10": -1.12, "optB88-vdW": -1.39, "RPBE": -0.54}]}]}